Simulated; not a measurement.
{"formula": "V4ZnAl", "space_group": "P4/mmm", "property": "altermagnetism and spin splitting", "method": {"name": "r²SCAN", "program": "dft", "known_error": "Its classing of a given order agreed with a second analysis for all 137 antiferromagnets in our tests, so it is as sure as the calculated order and structure."}, "notes": ["The remaining notes are on the crystal's structure and ground state.", "r²SCAN can give a metal moments that are too large, or that the real one lacks, and can choose the wrong order."], "values": {"is_altermagnet": false, "largest_spin_moment_within_a_sphere_μB": 1.24}, "structure": {"cell": {"a": 3.097, "c": 8.744}, "sites": [["V", "2g", 0, 0, 0.3193], ["V", "2h", 0.5, 0.5, 0.1688], ["Zn", "1a", 0, 0, 0], ["Al", "1d", 0.5, 0.5, 0.5]], "relaxed_in": "r²SCAN", "starting_structure": "a calculated one from the Alexandria database"}, "ground_state": {"method": "r²SCAN", "program": "dft", "energy_above_hull_meV_per_atom": 124, "magnetic_order": "antiferromagnetic"}, "notes_on_the_results": {"notes": ["In the calculated order, spins are parallel out to 3.10 Å, and opposed in all of the V1–V1 pairs at 3.16 Å and in none at 4.38 Å. That leaves out the V atoms with smaller moments. An element's sites are numbered as they come in the structure. The real crystal's pattern can be another.", "It isn't an altermagnet, since a translation takes one spin's atoms to the other's, which makes the two spins' bands the same at every k-point. None of the orders that were searched is one."]}}